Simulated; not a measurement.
{"formula": "Na3NpTi2Te6", "space_group": "C2/m", "property": "magnetic ground state among collinear orders", "method": {"name": "r²SCAN+rVV10", "program": "dft", "known_error": "On compounds of Ce, Yb and the actinides in our tests, it told rightly whether a magnet has a net moment or is an antiferromagnet in 29 of 41, and gave moments to 30 of 43 that have no magnetic order."}, "notes": ["The moments are spins alone, and a site's is that within a sphere whose radius is about 0.4 of its atom's shortest bond.", "A label such as Te1 counts that element's sites, in the structure's order.", "The values with spin–orbit coupling rest on a further run, with no atom moved and the spins started along c. All the others leave it out. A small change in an actinide's spin doesn't show that the coupling matters little.", "The polarisation is averaged over about 0.1 eV.", "A partly filled 5f shell has several states in r²SCAN, and a calculation can end in one that is up to 0.1 eV per atom above the lowest, with another gap and another ranking of the magnetic orders. In our tests, r²SCAN's volumes for metals with moments on uranium, plutonium or americium ran from 6% too small to 15% too large.", "The moments on neptunium are the spins alone, without the orbital moment, which opposes the spin and is usually as large or larger. The real moments on neptunium, and their order, may be quite different, and in many such metals they vanish.", "r²SCAN+rVV10 can give a metal moments that are too large, or that the real one lacks, and can choose the wrong order."], "caution": "Some of these results are doubtful; see the notes after them.", "values": {"magnetic_order": "ferromagnetic", "kind_of_order_is_decided_in_this_method": false, "net_moment_μB_per_formula_unit": 6.0, "magnetisation_T": 0.2, "site_moments_μB": {"Np": 3.78, "Ti": 0.99, "Te1": -0.05, "Te2": -0.05}, "spin_polarisation_at_fermi_level_percent": 100, "whole_band_gap_of_the_insulating_spin_eV": 1.18, "with_spin_orbit": {"sizes_of_spin_moments_μB": {"Np": 3.6, "Ti": 1.02}, "net_spin_moment_μB_per_formula_unit": 5.89}, "without_it_on_the_same_k_points": {"sizes_of_spin_moments_μB": {"Np": 3.78, "Ti": 0.99}, "net_spin_moment_μB_per_formula_unit": 6.0}, "list_of_orders": [{"order": "parallel spins", "energy_meV_per_magnetic_atom": 0}, {"order": "spins opposed in none of the Ti–Ti pairs at 4.14 Å, none of the Np–Ti pairs at 4.16 Å and all of the Ti–Ti pairs at 7.76 Å", "energy_meV_per_magnetic_atom": 0.7}, {"order": "spins opposed in half of the Ti–Ti pairs at 4.14 Å, none of the Np–Ti pairs at 4.16 Å and half of the Ti–Ti pairs at 7.76 Å", "energy_meV_per_magnetic_atom": 7.6}, {"order": "spins opposed in all of the Ti–Ti pairs at 4.14 Å, all of the Np–Ti pairs at 4.16 Å and none of the Ti–Ti pairs at 7.76 Å", "energy_meV_per_magnetic_atom": 22}, {"order": "Np opposed to Ti (spins opposed in none of the Ti–Ti pairs at 4.14 Å, all of the Np–Ti pairs at 4.16 Å and none of the Ti–Ti pairs at 7.76 Å)", "energy_meV_per_magnetic_atom": 84}]}, "structure": {"cell": {"a": 7.322, "b": 12.701, "c": 7.82, "beta": 108.56}, "sites": [["Na", "2a", 0, 0, 0], ["Na", "4g", 0, 0.3428, 0], ["Np", "2d", 0, 0.5, 0.5], ["Ti", "4h", 0, 0.1685, 0.5], ["Te", "4i", 0.2158, 0, 0.7219], ["Te", "8j", 0.2472, 0.1796, 0.276]], "relaxed_in": "r²SCAN+rVV10", "starting_structure": "a calculated one from the Alexandria database"}, "ground_state": {"method": "r²SCAN+rVV10", "program": "dft", "energy_above_hull_meV_per_atom": 23}, "notes_on_the_results": {"notes": ["By their coarse meshes of k-points, the list's energies can be several meV off.", "The magnetic order is undecided, since an order that lay near or below parallel spins in rougher runs has no final run on this structure. The values are for the lowest that has one.", "This is the lowest state found from 13 collinear starts. The list's distances and energies, per Np or Ti atom, are from rougher runs with fewer k-points, on the structure to which parallel spins first relaxed. With the two compared states relaxed and with the full k-points, the best other state of short period (spins opposed in half of the Ti–Ti pairs at 4.14 Å, none of Np–Ti at 4.16 Å and half of Ti–Ti at 7.76 Å) lies 16.5 meV per Np or Ti atom higher. An order that turns over less often, as with two layers up and two down, or unevenly, as with one spin in four, lies closer to parallel spins, at +14.8 meV per Np or Ti atom with the full k-points, but isn't counted as the best other state. The list leaves out further states, from +22 up.", "Parallel spins gain 19.4 meV per Np or Ti atom by a distortion that changes the crystal's symmetry, to which an opposed order led. Much of that gain may come from another filling of the f orbitals, and not from the atoms' moves.", "A distortion to a lower symmetry strains the crystal by up to 0.3% and shifts atoms by up to 0.03 Å, which is averaged out in the structure that is given. Before that averaging, Ti has 6 Te at 2.84 to 2.91 Å.", "Another order, which lay 0.7 meV per Np or Ti atom above parallel spins in the rougher runs, has no final run on this state's structure. So their lead may be smaller.", "It is a half-metal, with its gap in the minority spin. DFT can miss strong correlation in the 5f bands of neptunium, so the real states at the Fermi level may be quite different.", "The ground state's bands, in r²SCAN+rVV10, touch or overlap only slightly, and that functional can close a real gap.", "Spin–orbit coupling takes the ground state's density of states at the Fermi level from 0.09 to 0.13 per eV per atom."]}}